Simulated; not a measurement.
{"formula": "Pt5CdAs", "space_group": "P4/mmm", "property": "plasma frequency and Fermi velocity", "method": {"name": "r²SCAN", "program": "The DFT code and BoltzTraP2 26.3.1", "known_error": "In our tests on 28 metals, its plasma frequencies missed the measured ones by 13% in the median and were mostly too high, most of all in the magnets Fe and FeSn, at 1.7 and 2.6 times the measured."}, "notes": ["BoltzTraP2 interpolated the bands from 405 irreducible k-points. The sums over the Fermi surface are at 300 K, without spin–orbit coupling. The plasma frequency is Drude's, unscreened. All electrons are taken to have one mean free path λ, which isn't calculated. Correlations that make electrons heavier are left out."], "structure": {"cell": {"a": 3.98, "c": 7.229}, "sites": [["Pt", "1a", 0, 0, 0], ["Pt", "4i", 0, 0.5, 0.2863], ["Cd", "1c", 0.5, 0.5, 0], ["As", "1b", 0, 0, 0.5]], "relaxed_in": "r²SCAN", "starting_structure": "a calculated one from the Materials Project"}, "values": {"plasma_frequency_eV": 4.4, "rms_fermi_velocity_1e5_m_per_s": 5.4, "resistivity_times_mean_free_path_1e-16_ohm_m2": 15.5, "lowest_plasma_frequency_eV": 4.29, "highest_plasma_frequency_eV": 4.46, "resistivity_times_mean_free_path_along_best_axis_1e-16_ohm_m2": 15.4, "resistivity_times_mean_free_path_along_worst_axis_1e-16_ohm_m2": 15.7}, "ground_state": {"method": "r²SCAN", "program": "dft", "energy_above_hull_meV_per_atom": 0, "magnetic_order": "none"}, "notes_on_the_results": {"notes": ["The plasma frequency is 4.46 eV in the ab plane and 4.29 along c, with a root mean square of 4.40.", "The resistivity times λ is 15.4 × 10⁻¹⁶ Ω m² in the ab plane and 15.7 along c, with a harmonic mean of 15.5."]}, "run_times": {"this_property": ["r²SCAN single point with band energies, 2 runs (7 atoms, 384 k-points): 12 s (bands at 75 k-points) and 15 s (bands at 175 k-points) on 4 vCPUs (AMD EPYC).", "r²SCAN single point with band energies, 3 runs (7 atoms, 384 k-points): from 9 s to 14 s (both of those: bands at 320 k-points) on 16 vCPUs (AMD EPYC), summing to 34 s.", "BoltzTraP2, band interpolation and Boltzmann transport, 3 runs (7 atoms, 5 bands): from 5 s (75 irreducible k-points) to 6 s (405 irreducible k-points) on 4 vCPUs (AMD EPYC), summing to 17 s.", "Together these used 12 vCPU-minutes."]}}